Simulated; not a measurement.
{"formula": "MgO2", "space_group": "Pa-3", "property": "effective masses", "method": {"name": "r²SCAN without spin–orbit coupling or phonons, as the bare bands' conductivity masses, averaged over each edge's carriers at 300 K", "program": "The DFT code and BoltzTraP2 26.3.1"}, "notes": ["The distance to the next band is the least at one k-point, among the states within 0.1 eV of the edge.", "Coordinates of k are in the reciprocal axes of the conventional cell.", "The remaining notes are on the crystal's structure and ground state.", "The gap in r²SCAN is typically 20 to 30% too narrow, by our tests."], "caution": "Some of these results are doubtful; see the notes after them.", "structure": {"cell": {"a": 4.834}, "sites": [["Mg", "4a", 0, 0, 0], ["O", "8c", 0.4112, 0.4112, 0.4112]], "relaxed_in": "r²SCAN", "starting_structure": "a calculated one from the Materials Project"}, "values": {"electron_mass_mₑ": 2.8, "electron_density_of_states_mass_mₑ": 15, "effective_density_of_conduction_states_at_300_K_per_cm3": 1.4e+21, "conduction_bottom_at": "near k = (0.23, 0.23, 0.23)", "distance_to_the_next_conduction_band_eV": 0.0, "hole_mass_mₑ": 4.0, "hole_density_of_states_mass_mₑ": 9.0, "effective_density_of_valence_states_at_300_K_per_cm3": 6.8e+20, "valence_top_at": "Γ", "distance_to_the_next_valence_band_eV": 0.0}, "ground_state": {"method": "r²SCAN", "program": "dft", "energy_above_hull_meV_per_atom": 121, "magnetic_order": "none"}, "notes_on_the_results": {"notes": ["Two bands meet at the valence top."], "on_the_method": {"known_error": "We have no test on bands as narrow as its holes', whose masses depend strongly on the functional, and whose real carriers often hop as small polarons, while in our tests the electrons' masses of 12 semiconductors were 8% off HSE06's."}}, "run_times": {"this_property": ["r²SCAN single point with band energies, 3 runs (12 atoms, 5×5×5 k-mesh): from 2 s (bands at 1 k-point) to 7 s (bands at 106 k-points) on 4 vCPUs (AMD EPYC), summing to 13 s.", "r²SCAN single point with band energies, 4 runs (12 atoms, 5×5×5 k-mesh): from 5 s (bands at 196 k-points) to 8 s (bands at 320 k-points) on 16 vCPUs (AMD EPYC), summing to 25 s.", "BoltzTraP2, band interpolation and Boltzmann transport (12 atoms, 9 bands, 544 irreducible k-points): 30 s on 4 vCPUs (Intel Xeon).", "Together these used 9.5 vCPU-minutes."]}}